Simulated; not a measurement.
{"formula": "LiSrAl3N4", "space_group": "P-1", "property": "relaxed structure and ground state", "method": {"name": "r²SCAN+D4", "program": "dft", "in_general": "The crystal is relaxed with density functional theory in a plane-wave PAW code, using r²SCAN+D4, with spin. That is r²SCAN, a meta-GGA functional, with the D4 correction for dispersion forces. DFT starts from a learned potential's guess (PET-MAD or PET-OMat) where that lies near the starting structure, and from the starting structure too where the guess goes far. A few collinear magnetic orders are tried wherever a moment survives, and the relaxation keeps the starting symmetry unless such an order lowers it. All this is at 0 K, for perfectly ordered crystals, without zero-point energy, spin–orbit coupling or a Hubbard U. D4 adds an attraction between pairs of atoms, whose strength goes by their elements, their numbers of neighbours and their estimated charges, and a term for triples. For many elements the pairs' strength can change abruptly with the number of neighbours, which put steps of up to 40 meV per atom in the energies of their measured crystals as we scaled the cells. Such steps turned up with Be, Na, Mg, K, Ca, Cr, Mn, Fe, Co, Ni, Rb, Sr, Tc, Ru, Pd, In, Sn, Cs, Ba, Eu, Re, Os, Tl and Pb, though seldom with some of them. Smaller ones, of up to about 7 meV per atom, also turned up with some of the other elements, most often Mo and W."}, "notes": ["The dispersion term of r²SCAN+D4 can change abruptly with an atom's number of neighbours. As we scaled measured crystals' cells, this put steps of up to 14 meV per atom in the energies of some with Sr. We didn't check this crystal or its elements' references for such a step. One could make its cell and energy wrong."], "values": {"volume_Å3_per_atom": 11.38, "density_g_per_cm3": 3.76, "formation_energy_eV_per_atom": -1.412, "band_gap_eV": 3.46, "least_direct_gap_eV": 3.66, "magnetic_order": "none"}, "structure": {"cell": {"a": 5.82, "b": 7.45, "c": 9.89, "alpha": 83.6, "beta": 76.82, "gamma": 79.58}, "sites": [["Li", "2i", 0.0318, 0.1743, 0.3877], ["Li", "2i", 0.2903, 0.3201, 0.8552], ["Sr", "2i", 0.4766, 0.1158, 0.1283], ["Sr", "2i", 0.496, 0.3661, 0.3726], ["Al", "2i", 0.031, 0.939, 0.1246], ["Al", "2i", 0.0521, 0.4542, 0.6234], ["Al", "2i", 0.0628, 0.7032, 0.8671], ["Al", "2i", 0.321, 0.0571, 0.6002], ["Al", "2i", 0.3251, 0.5597, 0.1018], ["Al", "2i", 0.3316, 0.792, 0.3525], ["N", "2i", 0.1154, 0.4167, 0.2204], ["N", "2i", 0.1271, 0.145, 0.9954], ["N", "2i", 0.1505, 0.6328, 0.4719], ["N", "2i", 0.1584, 0.909, 0.7385], ["N", "2i", 0.3025, 0.791, 0.1672], ["N", "2i", 0.3309, 0.2953, 0.6442], ["N", "2i", 0.3374, 0.0237, 0.4113], ["N", "2i", 0.3483, 0.5682, 0.9074]], "relaxed_in": "r²SCAN+D4", "starting_structure": "a calculated one from the Materials Project", "before_relaxation": {"space_group": "P-1", "cell": {"a": 5.885, "b": 7.531, "c": 9.998, "alpha": 83.58, "beta": 76.82, "gamma": 79.55}, "sites": [["Li", "2i", 0.0327, 0.1745, 0.3875], ["Li", "2i", 0.2906, 0.3201, 0.8559], ["Sr", "2i", 0.4762, 0.1165, 0.1283], ["Sr", "2i", 0.4975, 0.3653, 0.3737], ["Al", "2i", 0.0309, 0.9382, 0.1246], ["Al", "2i", 0.052, 0.4543, 0.6234], ["Al", "2i", 0.0642, 0.7037, 0.867], ["Al", "2i", 0.3211, 0.0572, 0.6], ["Al", "2i", 0.3244, 0.559, 0.1023], ["Al", "2i", 0.3319, 0.7915, 0.3521], ["N", "2i", 0.1137, 0.4163, 0.2202], ["N", "2i", 0.1263, 0.1449, 0.9961], ["N", "2i", 0.1512, 0.6319, 0.4711], ["N", "2i", 0.1591, 0.9097, 0.7389], ["N", "2i", 0.302, 0.7906, 0.1673], ["N", "2i", 0.3308, 0.2953, 0.644], ["N", "2i", 0.338, 0.0226, 0.4116], ["N", "2i", 0.3492, 0.5691, 0.9077]]}}, "notes_on_the_results": {"notes": ["Relaxed LiSrAl₃N₄: space group P-1, 36 atoms in the primitive cell, 11.38 Å³ per atom, 3.76 g/cm³", "Neighbours: Li1 and Li2 have 4 N (3 at 1.97 to 2.08 and 1 at 2.33 to 2.35 Å) [LiN₄, with angles of 88 to 122°]. Sr1 and Sr2 have 8 N at 2.63 to 2.97 Å [SrN₈ cube; more N from 3.53 Å]. Al1 and Al4 have 4 N at 1.85 to 1.96 Å and 2 Al at 2.61 to 2.64 Å [AlN₄, with angles of 94 to 119°]. Al2, Al3, Al5 and Al6 have 4 N at 1.87 to 1.96 Å and 1 Al at 2.62 to 2.64 Å [AlN₄, with angles of 93 to 119°]. N1 and N5 have 3 Al at 1.86 to 1.89 Å, 1 Li at 2.33 to 2.35 Å and 2 Sr at 2.74 to 2.97 Å. N2, N3, N4, N6, N7 and N8 have 3 Al at 1.85 to 1.96 Å, 1 Li at 1.97 to 2.08 Å and 2 Sr at 2.63 to 2.87 Å. The shortest Li–Al distance is 2.69 Å, Sr–Al 3.08 Å, Sr–Sr 3.16 Å, Li–Sr 3.21 Å and Li–Li 3.24 Å.", "Formation energy: −1.412 eV per atom, from bcc Li (space group Im-3m), fcc Sr (space group Fm-3m, ferromagnetic in r²SCAN+D4, unlike the real metal; the moments lower it by about 8 meV per atom), fcc Al (space group Fm-3m) and N₂ molecules.", "Magnetism: no moments survive from a start with parallel spins.", "Band gap (r²SCAN+D4): 3.46 eV, indirect, from a point near k = (0.13, 0.33, 0.5) to the zone-boundary point k = (0.5, 0.5, 0.5). The least direct gap is 3.66 eV, at a point near k = (0.23, 0.4, 0.54). Here k is in the reciprocal axes of the conventional cell."]}, "run_times": {"this_calculation": ["The learned potential PET-MAD, first guess at the structure, which DFT may not use (36 atoms): 16 s on 4 vCPUs (AMD EPYC).", "r²SCAN+D4 single point, 2 runs (36 atoms): 12 s (24 k-points, spin-polarised) and 12 s (108 k-points) on 16 vCPUs.", "r²SCAN+D4 relaxation (36 atoms, 24 k-points, 5 steps): 16 s on 16 vCPUs (Intel Xeon).", "r²SCAN+D4 single point with band energies, 3 runs (36 atoms, 30 k-points): from 8 s (bands at 30 k-points) to 16 s (bands at 118 k-points) on 16 vCPUs (AMD EPYC), summing to 35 s.", "Together these used 21 vCPU-minutes."]}}